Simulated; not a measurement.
{"formula": "Li2SrNbF8", "space_group": "I-4", "property": "orbital make-up of the electronic states", "method": {"name": "r²SCAN, with Löwdin's projections of the states", "program": "our DFT code", "known_error": "In our tests on 61 crystals, our DFT code and VASP agreed within 0.05 eV on a centre and 1 point on a share nine times in ten, but another choice of orbitals often changes a share by 10 to 60% of itself, and typically moves a centre by 0.1 eV, or by 0.3 for an early metal's d and 0.7 for a metal's p."}, "notes": ["Our DFT code projects the states on free atoms' orbitals, made orthogonal by Löwdin's method, and our own script averages over energy, so counts and shares are approximate.", "A shell's centre is the mean energy of the middle 80% of its filled states, over all its element's atoms, and its marks are the means around their 10% and 90% points. Its count includes its share of the bonds, so a formally empty shell has one too.", "What a shell has below the lowest energy that is counted, as in the 2s bands of N, O and F, is left out, so its count can be short.", "Energies are from the valence-band top, and states are counted down to −12 eV. A shell may have gaps between its marks, so its centre is a mean and needn't be a level. Weight in a distant band can pull a mark far out, and the centre too.", "The shares of the highest filled and the lowest empty state are means over any states that are degenerate with them. Those within 0.3 eV can differ, since a flatter band nearby can outweigh that state.", "The rest of the states lies in shells that aren't named, such as most elements' outer s, or in no orbital, as between the atoms. Most metals' empty p shells aren't projected on, so their neighbours' counts and shares take in part of that weight.", "The empty d shell of Sr is projected on for the shares, and not for the counts.", "The d shell of Sr is wide enough to take in part of the neighbours' states, so its weight in the filled states can be too high.", "The remaining notes are on the crystal's structure and ground state.", "r²SCAN can choose the wrong magnetic order, or give one to a crystal that really has none."], "caution": "The crystal's structure or ground state is in some doubt; see the notes after the results.", "values": {"filled_shells": {"Nb 4d": {"electrons_per_atom": 2.5, "centre_eV": -5.35, "lower_mark_eV": -7.8, "upper_mark_eV": 0.0}, "F 2p": {"electrons_per_atom": 5.7, "centre_eV": -6.08, "lower_mark_eV": -7.6, "upper_mark_eV": -4.8}}, "shares_within_0.3_eV_of_the_valence_band_top_percent": {"Nb 4d": 78, "F 2p": 18, "the rest": 4}, "shares_within_0.3_eV_of_the_conduction_band_bottom_percent": {"Nb 4d": 75, "F 2p": 17, "Sr 4d": 1, "the rest": 7}, "shares_of_the_highest_filled_state_percent": {"Nb 4d": 75, "F 2p": 19, "the rest": 6}, "shares_of_the_lowest_empty_state_percent": {"Nb 4d": 75, "F 2p": 16, "Sr 4d": 2, "the rest": 8}, "other_spins_edge_below_the_valence_band_top_eV": 4.62, "other_spins_edge_above_the_conduction_band_bottom_eV": 0.59, "top_and_bottom_have_opposite_spins": false}, "structure": {"cell": {"a": 5.17, "c": 10.755}, "sites": [["Li", "2a", 0, 0, 0], ["Li", "2c", 0, 0.5, 0.25], ["Sr", "2b", 0, 0, 0.5], ["Nb", "2d", 0, 0.5, 0.75], ["F", "8g", 0.1261, 0.2906, 0.9064], ["F", "8g", 0.1864, 0.785, 0.3161]], "relaxed_in": "r²SCAN", "starting_structure": "a calculated one from the Open Quantum Materials Database"}, "ground_state": {"method": "r²SCAN", "program": "our DFT code", "energy_above_hull_meV_per_atom": 6, "magnetic_order": "ferromagnetic", "kind_of_order_is_decided_in_this_method": false}, "notes_on_the_results": {"notes": ["The remaining notes are on the crystal's structure and ground state.", "The magnetic order is undecided, since the lowest states are too close to rank with confidence.", "The gap depends on the order: in r²SCAN and on the same k-points, another state, with opposed spins and no net moment, has a gap that is 0.09 eV wider.", "Without a U, the gap in r²SCAN of a compound with moments on an open d shell can be several times too narrow."]}, "run_times": {"this_property": ["Our DFT code, r²SCAN single point with density of states, 2 runs (12 atoms, 6×6×6 k-mesh, 12×12×12 k-mesh for the density of states, spin-polarised): 44 to 54 s each on 16 vCPUs (Intel Xeon).", "Of these, the runs added for the analysis of the shells (methods run: r²SCAN) used 12 vCPU-minutes.", "Of these, the runs added for the analysis of the band edges (methods run: r²SCAN) used 14 vCPU-minutes.", "A calculation may also rest on runs that weren't added for it."]}}